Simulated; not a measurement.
{"series": "CH3C(CH3)NH*, on the clean faces of conductors", "what_changes": "the face", "about": "These values are gathered from the members' own records, and the series may have further members that aren't given here. A pair of members is compared in the methods that have both. The methods disagree on it if two put it in opposite orders, each by more than any stated margin, and it's otherwise too close to tell if one is within that margin. Signs are counted likewise. A percentage is null where the mean size is within the margin. Agreement between methods doesn't show that they're right.", "quantities": [{"quantity": "the energy of CH3C(CH3)NH(g) → CH3C(CH3)NH*, in eV", "methods_and_checks": ["Plane-wave PAW DFT. rev-vdW-DF2 made the structures and vibrations, from starts that learned potentials proposed, and r²SCAN+rVV10, optB88-vdW and RPBE are single points on those structures. optB88-vdW is close kin to rev-vdW-DF2, so their agreement shows little, and RPBE has no dispersion, so it binds large fragments too weakly. A star marks what is adsorbed. Each fragment is alone in its cell on a clean face, where a film that grows is crowded and rough. Energies are electronic, with no zero-point energy unless they say so. Against 9 binding energies of H, O and small molecules on Ru, Rh and Ir, derived from measurements, the mean absolute error was 0.33 eV (29% of the mean size) in rev-vdW-DF2, 0.49 (43%) in r²SCAN+rVV10, 0.33 (29%) in optB88-vdW and 0.29 (25%) in RPBE. In rev-vdW-DF2, all of them were too strong. RPBE's error is mostly that of NH₃ and two alkanes, which it binds too weakly or not at all. In rev-vdW-DF2, 7 differences between them of over 0.2 eV (0.61 on average) were 25% off, and 100% had the right sign. So rev-vdW-DF2 missed our pass mark (0.2 eV and 25%, with differences under 50% off and 85% right in sign). Trends between faces are barely tested. No measured case had a halogen, a precursor or a large ligand, or was on Mo or a compound."], "members": [{"member": "Al₃Ta(110)", "rev-vdW-DF2": -1.26, "r²SCAN+rVV10": -1.35, "optB88-vdW": -1.3, "RPBE": -0.65}, {"member": "CoSi(100)", "rev-vdW-DF2": -1.74, "r²SCAN+rVV10": -1.96, "optB88-vdW": -1.72, "RPBE": -0.63}, {"member": "HfN(100)", "rev-vdW-DF2": -1.78, "r²SCAN+rVV10": -2.24, "optB88-vdW": -1.99, "RPBE": -0.85}, {"member": "Mo(110)", "rev-vdW-DF2": -2.1, "r²SCAN+rVV10": -2.29, "optB88-vdW": -2.08, "RPBE": -0.82}, {"member": "Mo(111)", "rev-vdW-DF2": -2.09, "r²SCAN+rVV10": -2.34, "optB88-vdW": -2.06, "RPBE": -0.84}, {"member": "Mo(321)", "rev-vdW-DF2": -2.37, "r²SCAN+rVV10": -2.6, "optB88-vdW": -2.37, "RPBE": -1.42}, {"member": "Mo₃Si(110)", "rev-vdW-DF2": -1.39, "r²SCAN+rVV10": -1.44, "optB88-vdW": -1.38, "RPBE": -0.27}, {"member": "NiAl(100)", "rev-vdW-DF2": -2.49, "r²SCAN+rVV10": -2.68, "optB88-vdW": -2.57, "RPBE": -1.44}, {"member": "Ni₂Al₃(10-11)", "rev-vdW-DF2": -2.3, "r²SCAN+rVV10": -2.4, "optB88-vdW": -2.37, "RPBE": -1.36}, {"member": "Rh(111)", "rev-vdW-DF2": -1.61, "r²SCAN+rVV10": -1.89, "optB88-vdW": -1.58, "RPBE": -0.24}, {"member": "TaSi₂(10-12)", "rev-vdW-DF2": -1.77, "r²SCAN+rVV10": -1.88, "optB88-vdW": -1.79, "RPBE": -0.59}, {"member": "TiN(100)", "rev-vdW-DF2": -1.04, "r²SCAN+rVV10": -1.15, "optB88-vdW": -1.13, "RPBE": -0.27}, {"member": "W(110)", "rev-vdW-DF2": -2.28, "r²SCAN+rVV10": -2.53, "optB88-vdW": -2.24, "RPBE": -1.01}, {"member": "hexagonal MoSi₂(10-11)", "rev-vdW-DF2": -1.94, "r²SCAN+rVV10": -2.12, "optB88-vdW": -1.94, "RPBE": -0.69}, {"member": "ε-TaN(10-11)", "rev-vdW-DF2": -2.99, "r²SCAN+rVV10": -3.31, "optB88-vdW": -3.0, "RPBE": -1.56}], "agreement": {"margin": 0.05, "all methods but RPBE": {"on_each_member's_sign": {"agree": 15, "disagree": 0}, "on_each_pair's_order": {"agree": 96, "disagree": 3, "too_close_to_tell": 6}}, "all methods": {"on_each_member's_sign": {"agree": 15, "disagree": 0}, "on_each_pair's_order": {"agree": 86, "disagree": 6, "too_close_to_tell": 13}}, "r²SCAN+rVV10 against rev-vdW-DF2": {"on_each_member's_sign": {"agree": 15, "disagree": 0}, "on_each_pair's_order": {"agree": 97, "disagree": 1, "too_close_to_tell": 7}, "mean_difference": -0.202, "mean_absolute_difference_as_percent_of_the_mean_size": 10.4, "mean_absolute_difference_in_changes_between_members_as_percent_of_their_mean_size": 20.0}, "optB88-vdW against rev-vdW-DF2": {"on_each_member's_sign": {"agree": 15, "disagree": 0}, "on_each_pair's_order": {"agree": 98, "disagree": 0, "too_close_to_tell": 7}, "mean_difference": -0.0247, "mean_absolute_difference_as_percent_of_the_mean_size": 2.3, "mean_absolute_difference_in_changes_between_members_as_percent_of_their_mean_size": 11.6}, "RPBE against rev-vdW-DF2": {"on_each_member's_sign": {"agree": 15, "disagree": 0}, "on_each_pair's_order": {"agree": 88, "disagree": 4, "too_close_to_tell": 13}, "mean_difference": 1.1, "mean_absolute_difference_as_percent_of_the_mean_size": 56.6, "mean_absolute_difference_in_changes_between_members_as_percent_of_their_mean_size": 44.1}}}]}